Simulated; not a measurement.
{"formula": "CaRhIrAl2", "space_group": "P4/nmm", "property": "Bader charges", "method": {"name": "r²SCAN, with Bader's analysis of the density", "program": "our DFT code", "known_error": "In our tests on over 100 crystals, our DFT code's and VASP's mean charges of an element differed by 0.01 e in the median, and by about 0.3 e at most, in perchlorates, where our DFT code's match a calculation with all the electrons."}, "notes": ["Sites are numbered by element in the order of the structure's list, and are given only where an element's atoms differ by 0.05 e or more.", "A Bader charge is not an oxidation state: in a salt it's usually smaller, and in an alloy it also counts how the atoms share the space.", "Our own script averages the atoms' charges, and gives any maximum of the density on a bond between two like atoms of a non-metal or metalloid to those atoms.", "Electrons between the atoms, as in an electride, count as an atom's unless the density has a maximum there.", "The values leave out spin–orbit coupling."], "structure": {"origin_choice": 2, "cell": {"a": 4.243, "c": 9.991}, "sites": [["Ca", "2c", 0.25, 0.25, 0.2397], ["Rh", "2a", 0.75, 0.25, 0], ["Ir", "2c", 0.25, 0.25, 0.6319], ["Al", "2b", 0.75, 0.25, 0.5], ["Al", "2c", 0.25, 0.25, 0.8807]], "relaxed_in": "r²SCAN", "starting_structure": "a calculated one from the Open Quantum Materials Database"}, "values": {"mean_charges_e": {"Ca": 1.44, "Rh": -1.91, "Ir": -3.25, "Al": 1.86}, "charges_of_unlike_sites_e": {"Al1": 1.91, "Al2": 1.81}, "mean_basin_volumes_Å3": {"Ca": 13.3, "Rh": 25.8, "Ir": 36.7, "Al": 7.1}}, "ground_state": {"method": "r²SCAN", "program": "our DFT code", "energy_above_hull_meV_per_atom": 61, "magnetic_order": "none"}, "run_times": {"this_property": ["Our DFT code, r²SCAN single point with Bader charges (10 atoms, 486 k-points): 31 s on 4 vCPUs (AMD EPYC)."]}}